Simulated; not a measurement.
{"formula": "CdZn3Se4", "space_group": "P-4m2", "property": "point defect", "of": {"defect": "Al on Zn's site", "site": ["Zn", "2f", 0.5, 0.5, 0.2616]}, "method": {"name": "HSE06 supercell at one k-point, with the atoms held where r²SCAN+rVV10 left them after a search in PBEsol, and corrected for its size", "program": "VASP 6.6.1, with our DFT code for the band gap and the permittivities, and pydefect 0.10.1 for the correction", "known_error": "Twenty donors' levels were 0.13 eV from measured ones on average, but the eight deeper than 0.1 eV were 0.3 off and the worst 1.2."}, "notes": ["Only the nearest neighbours are listed, so longer bonds may be left out.", "A shallow level's depth isn't the hybrid's own, since the model takes its mass and permittivity from the study in r²SCAN.", "The remaining notes are on the crystal's structure and ground state.", "The gap in r²SCAN+rVV10 is typically 20 to 30% too narrow, by our tests."], "caution": "Some of these results are doubtful; see the notes after them.", "structure": {"cell": {"a": 4.051, "c": 11.604}, "sites": [["Cd", "1a", 0, 0, 0], ["Zn", "1d", 0, 0, 0.5], ["Zn", "2f", 0.5, 0.5, 0.2616], ["Se", "2g", 0, 0.5, 0.1432], ["Se", "2g", 0, 0.5, 0.6192]], "relaxed_in": "r²SCAN+rVV10", "starting_structure": "a calculated one from the Alexandria database"}, "values": {"host_band_gap_eV": 2.11, "stable_charges": [1, 0], "transition_levels": [{"charges": "+1/0", "above_valence_band_eV": 2.09, "below_conduction_band_eV": 0.02, "kind": "shallow donor"}]}, "ground_state": {"method": "r²SCAN+rVV10", "program": "our DFT code", "energy_above_hull_meV_per_atom": 10, "magnetic_order": "none"}, "notes_on_the_results": {"notes": ["Charges from +1 to −1 were calculated, in a supercell of 64 atoms whose images lie 11.5 Å apart. There, at one mean-value k-point, away from Γ, VASP relaxed ten defect structures with PBEsol, and then, with r²SCAN+rVV10, the best at each charge that the defect held. A relaxation stops, often at its first step in the second functional, once it is predicted to gain under 4 meV more in the first or 8 meV in the second, and that gain is counted. One that runs out of steps may have up to 50 meV left. The size correction (after Kumagai and Oba) uses a static permittivity of 9.5 to 9.6 by axis. Of two sites it is on the one that is lowest at a charge of +1, by 0.01 eV in PBEsol. Its other charges were started only there, and on another site its levels may differ.", "VASP then ran HSE06 on two of the defect's structures and on the perfect cell, with the atoms held. Those are the states that were stable in r²SCAN or might become so, and the hybrid hasn't tested any other charge. The valence-band top is the perfect cell's highest level, moved by r²SCAN's step from its k-point to the true top, and the gap of 2.1 eV is HSE06's by our DFT code.", "As the Fermi level rises through the gap, the defect's charge goes from +1 to 0. (+1/0) is shallow: no deeper state of its electron was found, and a hydrogen-like model with a calculated band mass of 0.13 free-electron masses binds it by roughly 0.019 eV. No negative state was found to be stable in the gap.", "Counting from the valence-band top, the study from r²SCAN+rVV10's energies, in the same gap, has (+1/0) shallow, about 0.019 eV from the conduction-band bottom by a hydrogen-like model.", "At a charge of +1, it has 4 Se at 2.40 Å, where Zn had 4 Se at 2.45 Å.", "In HSE06 some of the charge is in a band at a charge of 0, so that state is left out.", "At a charge of −1 the extra electrons spread widely from each of the search's usual starting structures that settled in PBEsol, whose conduction band lies too low. So four distorted starting structures were relaxed again at a k-point where that band lies 0.75 eV higher. The lowest structure that kept those electrons localised was relaxed in r²SCAN+rVV10 at the usual k-point, and kept them there too.", "These further numbers aren't settled. A state at a charge of 0 isn't counted, since some of the charge is in a band. If it is counted, then by HSE06's own states, at +1 and 0, (+1/0) lies 0.61 eV inside the conduction band. The energy of so spread an electron depends on the cell. At its one k-point, the perfect crystal's lowest empty level lies 0.89 eV above the conduction-band bottom, and the electron gains up to 0.09 eV by exchange with itself."]}, "run_times": {"this_property": ["Our DFT code, r²SCAN single point, 2 runs (8 atoms): 9 s (50 k-points) and 14 s (196 k-points) on 4 vCPUs (AMD EPYC).", "Our DFT code, r²SCAN single point with band energies, 3 runs (8 atoms): from 7 s (50 k-points, bands at 3 k-points) to 16 s (50 k-points, bands at 58 k-points) on 4 vCPUs (AMD EPYC), summing to 33 s.", "Our DFT code, HSE06 single point (8 atoms, 50 k-points): 25 s on 16 vCPUs (AMD EPYC).", "Our DFT code, r²SCAN DFPT Γ-point phonons, permittivity and Born charges with their ground state (8 atoms, 100 k-points, 324-point k-mesh for the density and further k-points of its own for the field's response): 54 s on 16 vCPUs (AMD EPYC).", "pydefect, finite-size charge corrections, 11 runs: 2 to 4 s each on 4 vCPUs, summing to 28 s.", "Its runs, timed or not, include those on the perfect crystal, and the semilocal search for the defect's structures."]}}